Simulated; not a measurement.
{"formula": "C3H8CaNO7P", "space_group": "P2_1", "property": "infrared spectrum", "method": {"name": "r²SCAN+rVV10, from the harmonic vibrations at Γ and the Born charges, with the response to a field in r²SCAN", "program": "dft", "known_error": "In our tests of r²SCAN on 200 measured infrared and Raman lines of 41 crystals, half of the frequencies were within 1.6% and nine in ten within 7%, soft ones worst, but no intensity was compared with a measurement."}, "notes": ["By symmetry, the optical modes are 62A + 61B, seen in both Raman and infrared spectra.", "Only a few kinds of bond are examined in naming a mode's motion, so it may also stretch others.", "The lines are at their harmonic, transverse frequencies. Stability away from Γ wasn't calculated. Intensities are areas, averaged over directions and for a mole of the formula as it's written. A relative one has the largest as 100. Brackets give the direction of the field that is absorbed. Only the main shares of the kinetic energy are given.", "Harmonic stretches of bonds to H lie several per cent above the real ones.", "The remaining notes are on the crystal's structure and ground state.", "The gap in r²SCAN+rVV10 is typically 20 to 30% too narrow, by our tests."], "structure": {"cell": {"a": 5.49, "b": 12.517, "c": 5.684, "beta": 104.91}, "sites": [["Ca", "2a", 0.0508, -0.0031, 0.0412], ["C", "2a", 0.1359, 0.2407, 0.8341], ["C", "2a", 0.2191, 0.207, 0.6104], ["C", "2a", 0.4935, 0.7141, 0.3301], ["P", "2a", 0.367, 0.5508, 0.5766], ["O", "2a", 0.0513, 0.3326, 0.8406], ["O", "2a", 0.1659, 0.1728, 0.0028], ["O", "2a", 0.1805, 0.5026, 0.3567], ["O", "2a", 0.2754, 0.5518, 0.8062], ["O", "2a", 0.3617, 0.9298, 0.8511], ["O", "2a", 0.3738, 0.0002, 0.3904], ["O", "2a", 0.3921, 0.6784, 0.5245], ["N", "2a", 0.0943, 0.2749, 0.3998], ["H", "2a", 0.0973, 0.7713, 0.6231], ["H", "2a", 0.1309, 0.2431, 0.2411], ["H", "2a", 0.1591, 0.125, 0.5643], ["H", "2a", 0.1466, 0.3548, 0.4194], ["H", "2a", 0.3622, 0.9512, 0.6845], ["H", "2a", 0.434, 0.7972, 0.2963], ["H", "2a", 0.417, 0.6678, 0.1638], ["H", "2a", 0.5106, 0.9636, 0.9568]], "relaxed_in": "r²SCAN+rVV10", "starting_structure": "a measured one from the Crystallography Open Database"}, "values": {"infrared_active_lines": 123, "strongest_line_cm-1": 2867, "its_intensity_km_per_mol": 2011, "total_intensity_km_per_mol": 13425, "highest_polar_longitudinal_frequency_cm-1": 3522, "lines": [{"frequency_cm-1": 45, "symmetry": "A (∥ b)", "relative_intensity": 0, "raman_active": true, "kinetic_energy": "O 52%, Ca 21%, P 16%", "motion": "shifts C₃H₆PO₆N groups"}, {"frequency_cm-1": 63, "symmetry": "A (∥ b)", "relative_intensity": 0, "raman_active": true, "kinetic_energy": "O 52%, P 17%, Ca 16%", "motion": "shifts C₃H₆PO₆N groups"}, {"frequency_cm-1": 88, "symmetry": "A (∥ b)", "relative_intensity": 0, "raman_active": true, "kinetic_energy": "O 54%, C 27%"}, {"frequency_cm-1": 92, "symmetry": "B (⊥ b)", "relative_intensity": 0, "raman_active": true, "kinetic_energy": "O 67%", "motion": "turns C₃H₆PO₆N groups"}, {"frequency_cm-1": 100, "symmetry": "B (⊥ b)", "relative_intensity": 0, "raman_active": true, "kinetic_energy": "O 59%, C 17%"}, {"frequency_cm-1": 109, "symmetry": "A (∥ b)", "relative_intensity": 1, "raman_active": true, "kinetic_energy": "O 58%, C 17%"}, {"frequency_cm-1": 116, "symmetry": "B (⊥ b)", "relative_intensity": 0, "raman_active": true, "kinetic_energy": "O 59%, C 19%"}, {"frequency_cm-1": 119, "symmetry": "B (⊥ b)", "relative_intensity": 0, "raman_active": true, "kinetic_energy": "O 59%"}, {"frequency_cm-1": 124, "symmetry": "B (⊥ b)", "relative_intensity": 0, "raman_active": true, "kinetic_energy": "O 75%", "motion": "bends C₃H₆PO₆N groups"}, {"frequency_cm-1": 125, "symmetry": "A (∥ b)", "relative_intensity": 0, "raman_active": true, "kinetic_energy": "O 65%"}, {"frequency_cm-1": 131, "symmetry": "A (∥ b)", "relative_intensity": 0, "raman_active": true, "kinetic_energy": "O 69%, C 17%", "motion": "bends C₃H₆PO₆N groups"}, {"frequency_cm-1": 142, "symmetry": "A (∥ b)", "relative_intensity": 1, "raman_active": true, "kinetic_energy": "O 67%"}, {"frequency_cm-1": 148, "symmetry": "B (⊥ b)", "relative_intensity": 2, "raman_active": true, "kinetic_energy": "O 87%"}, {"frequency_cm-1": 155, "symmetry": "A (∥ b)", "relative_intensity": 2, "raman_active": true, "kinetic_energy": "O 70%", "motion": "bends C₃H₆PO₆N groups"}, {"frequency_cm-1": 157, "symmetry": "B (⊥ b)", "relative_intensity": 0, "raman_active": true, "kinetic_energy": "O 78%"}, {"frequency_cm-1": 158, "symmetry": "A (∥ b)", "relative_intensity": 0, "raman_active": true, "kinetic_energy": "O 75%"}, {"frequency_cm-1": 176, "symmetry": "B (⊥ b)", "relative_intensity": 0, "raman_active": true, "kinetic_energy": "O 73%, Ca 17%"}, {"frequency_cm-1": 177, "symmetry": "A (∥ b)", "relative_intensity": 0, "raman_active": true, "kinetic_energy": "O 56%, Ca 24%"}, {"frequency_cm-1": 184, "symmetry": "A (∥ b)", "relative_intensity": 0, "raman_active": true, "kinetic_energy": "O 55%, N 18%"}, {"frequency_cm-1": 201, "symmetry": "A (∥ b)", "relative_intensity": 0, "raman_active": true, "kinetic_energy": "O 64%, Ca 17%", "motion": "bends C₃H₆PO₆N groups"}, {"frequency_cm-1": 202, "symmetry": "B (⊥ b)", "relative_intensity": 0, "raman_active": true, "kinetic_energy": "O 35%, N 33%, H 16%", "motion": "bends C₃H₆PO₆N groups"}, {"frequency_cm-1": 207, "symmetry": "B (⊥ b)", "relative_intensity": 1, "raman_active": true, "kinetic_energy": "O 38%, C 26%", "motion": "bends C₃H₆PO₆N groups"}, {"frequency_cm-1": 212, "symmetry": "B (⊥ b)", "relative_intensity": 6, "raman_active": true, "kinetic_energy": "O 56%", "motion": "bends C₃H₆PO₆N groups"}, {"frequency_cm-1": 215, "symmetry": "A (∥ b)", "relative_intensity": 3, "raman_active": true, "kinetic_energy": "O 57%, N 18%, C 15%", "motion": "bends C₃H₆PO₆N groups"}, {"frequency_cm-1": 224, "symmetry": "B (⊥ b)", "relative_intensity": 0, "raman_active": true, "kinetic_energy": "O 58%, C 17%", "motion": "bends C₃H₆PO₆N groups"}, {"frequency_cm-1": 226, "symmetry": "B (⊥ b)", "relative_intensity": 0, "raman_active": true, "kinetic_energy": "O 53%, Ca 20%"}, {"frequency_cm-1": 234, "symmetry": "A (∥ b)", "relative_intensity": 2, "raman_active": true, "kinetic_energy": "O 49%, C 23%", "motion": "bends C₃H₆PO₆N groups"}, {"frequency_cm-1": 276, "symmetry": "B (⊥ b)", "relative_intensity": 0, "raman_active": true, "kinetic_energy": "Ca 42%, O 38%"}, {"frequency_cm-1": 283, "symmetry": "A (∥ b)", "relative_intensity": 0, "raman_active": true, "kinetic_energy": "O 40%, Ca 23%, N 21%", "motion": "bends C₃H₆PO₆N groups"}, {"frequency_cm-1": 285, "symmetry": "B (⊥ b)", "relative_intensity": 10, "raman_active": true, "kinetic_energy": "O 43%, Ca 38%"}, {"frequency_cm-1": 288, "symmetry": "A (∥ b)", "relative_intensity": 1, "raman_active": true, "kinetic_energy": "O 45%, Ca 42%"}, {"frequency_cm-1": 291, "symmetry": "A (∥ b)", "relative_intensity": 0, "raman_active": true, "kinetic_energy": "O 51%, Ca 31%"}, {"frequency_cm-1": 295, "symmetry": "B (⊥ b)", "relative_intensity": 6, "raman_active": true, "kinetic_energy": "O 51%, Ca 27%"}, {"frequency_cm-1": 323, "symmetry": "A (∥ b)", "relative_intensity": 1, "raman_active": true, "kinetic_energy": "O 64%, Ca 29%", "motion": "shifts H₂O groups"}, {"frequency_cm-1": 323, "symmetry": "B (⊥ b)", "relative_intensity": 5, "raman_active": true, "kinetic_energy": "O 62%, Ca 27%", "motion": "shifts H₂O groups"}, {"frequency_cm-1": 356, "symmetry": "A (∥ b)", "relative_intensity": 5, "raman_active": true, "kinetic_energy": "O 45%, C 15%", "motion": "bends C₃H₆PO₆N groups"}, {"frequency_cm-1": 358, "symmetry": "B (⊥ b)", "relative_intensity": 1, "raman_active": true, "kinetic_energy": "O 46%, N 17%", "motion": "bends C₃H₆PO₆N groups"}, {"frequency_cm-1": 383, "symmetry": "B (⊥ b)", "relative_intensity": 0, "raman_active": true, "kinetic_energy": "O 71%", "motion": "bends C₃H₆PO₆N groups"}, {"frequency_cm-1": 386, "symmetry": "A (∥ b)", "relative_intensity": 0, "raman_active": true, "kinetic_energy": "O 72%", "motion": "bends C₃H₆PO₆N groups"}, {"frequency_cm-1": 406, "symmetry": "A (∥ b)", "relative_intensity": 2, "raman_active": true, "kinetic_energy": "O 46%, C 23%, H 22%", "motion": "bends C₃H₆PO₆N groups"}, {"frequency_cm-1": 407, "symmetry": "B (⊥ b)", "relative_intensity": 0, "raman_active": true, "kinetic_energy": "O 46%, H 24%, C 23%", "motion": "bends C₃H₆PO₆N groups"}, {"frequency_cm-1": 445, "symmetry": "A (∥ b)", "relative_intensity": 0, "raman_active": true, "kinetic_energy": "H 54%, O 35%", "motion": "bends C₃H₆PO₆N groups"}, {"frequency_cm-1": 460, "symmetry": "B (⊥ b)", "relative_intensity": 0, "raman_active": true, "kinetic_energy": "H 93%", "motion": "bends C₃H₆PO₆N groups"}, {"frequency_cm-1": 462, "symmetry": "B (⊥ b)", "relative_intensity": 7, "raman_active": true, "kinetic_energy": "O 71%", "motion": "bends C₃H₆PO₆N groups"}, {"frequency_cm-1": 474, "symmetry": "A (∥ b)", "relative_intensity": 0, "raman_active": true, "kinetic_energy": "H 47%, O 40%", "motion": "bends C₃H₆PO₆N groups"}, {"frequency_cm-1": 510, "symmetry": "A (∥ b)", "relative_intensity": 4, "raman_active": true, "kinetic_energy": "O 73%", "motion": "bends C₃H₆PO₆N groups"}, {"frequency_cm-1": 516, "symmetry": "B (⊥ b)", "relative_intensity": 1, "raman_active": true, "kinetic_energy": "O 73%", "motion": "bends C₃H₆PO₆N groups"}, {"frequency_cm-1": 532, "symmetry": "B (⊥ b)", "relative_intensity": 6, "raman_active": true, "kinetic_energy": "O 70%, P 23%", "motion": "bends C₃H₆PO₆N groups"}, {"frequency_cm-1": 532, "symmetry": "A (∥ b)", "relative_intensity": 0, "raman_active": true, "kinetic_energy": "O 71%, P 22%", "motion": "bends C₃H₆PO₆N groups"}, {"frequency_cm-1": 562, "symmetry": "B (⊥ b)", "relative_intensity": 0, "raman_active": true, "kinetic_energy": "O 53%", "motion": "bends C₃H₆PO₆N groups"}, {"frequency_cm-1": 564, "symmetry": "A (∥ b)", "relative_intensity": 0, "raman_active": true, "kinetic_energy": "O 54%", "motion": "bends C₃H₆PO₆N groups"}, {"frequency_cm-1": 579, "symmetry": "A (∥ b)", "relative_intensity": 0, "raman_active": true, "kinetic_energy": "O 40%, H 25%, C 16%", "motion": "bends C₃H₆PO₆N groups"}, {"frequency_cm-1": 585, "symmetry": "B (⊥ b)", "relative_intensity": 5, "raman_active": true, "kinetic_energy": "O 49%, H 16%", "motion": "bends C₃H₆PO₆N groups"}, {"frequency_cm-1": 607, "symmetry": "A (∥ b)", "relative_intensity": 3, "raman_active": true, "kinetic_energy": "H 74%, O 18%", "motion": "turns H₂O groups"}, {"frequency_cm-1": 612, "symmetry": "B (⊥ b)", "relative_intensity": 6, "raman_active": true, "kinetic_energy": "H 77%, O 16%", "motion": "turns H₂O groups"}, {"frequency_cm-1": 701, "symmetry": "A (∥ b)", "relative_intensity": 18, "raman_active": true, "kinetic_energy": "C 40%, O 27%, H 17%", "motion": "bends C₃H₆PO₆N groups"}, {"frequency_cm-1": 710, "symmetry": "B (⊥ b)", "relative_intensity": 1, "raman_active": true, "kinetic_energy": "C 44%, O 37%, H 17%", "motion": "bends C₃H₆PO₆N groups"}, {"frequency_cm-1": 712, "symmetry": "A (∥ b)", "relative_intensity": 2, "raman_active": true, "kinetic_energy": "O 45%, C 29%", "motion": "bends C₃H₆PO₆N groups"}, {"frequency_cm-1": 722, "symmetry": "B (⊥ b)", "relative_intensity": 0, "raman_active": true, "kinetic_energy": "C 32%, O 31%, P 22%"}, {"frequency_cm-1": 745, "symmetry": "A (∥ b)", "relative_intensity": 1, "raman_active": true, "kinetic_energy": "H 77%", "motion": "turns H₂O groups"}, {"frequency_cm-1": 747, "symmetry": "B (⊥ b)", "relative_intensity": 6, "raman_active": true, "kinetic_energy": "H 87%", "motion": "turns H₂O groups"}, {"frequency_cm-1": 770, "symmetry": "A (∥ b)", "relative_intensity": 10, "raman_active": true, "kinetic_energy": "H 89%", "motion": "turns H₂O groups"}, {"frequency_cm-1": 774, "symmetry": "B (⊥ b)", "relative_intensity": 0, "raman_active": true, "kinetic_energy": "H 58%, C 23%, O 18%", "motion": "turns H₂O groups"}, {"frequency_cm-1": 788, "symmetry": "A (∥ b)", "relative_intensity": 1, "raman_active": true, "kinetic_energy": "C 41%, O 32%, H 15%"}, {"frequency_cm-1": 801, "symmetry": "B (⊥ b)", "relative_intensity": 3, "raman_active": true, "kinetic_energy": "H 36%, O 28%, C 23%"}, {"frequency_cm-1": 882, "symmetry": "B (⊥ b)", "relative_intensity": 0, "raman_active": true, "kinetic_energy": "C 42%, H 31%, N 22%"}, {"frequency_cm-1": 883, "symmetry": "A (∥ b)", "relative_intensity": 0, "raman_active": true, "kinetic_energy": "C 42%, H 31%, N 22%"}, {"frequency_cm-1": 972, "symmetry": "A (∥ b)", "relative_intensity": 0, "raman_active": true, "kinetic_energy": "C 45%, O 32%, H 20%", "motion": "stretches C–C antisymmetrically"}, {"frequency_cm-1": 973, "symmetry": "B (⊥ b)", "relative_intensity": 3, "raman_active": true, "kinetic_energy": "C 45%, O 32%, H 20%", "motion": "stretches C–C antisymmetrically"}, {"frequency_cm-1": 986, "symmetry": "A (∥ b)", "relative_intensity": 11, "raman_active": true, "kinetic_energy": "O 53%, C 20%, H 19%"}, {"frequency_cm-1": 991, "symmetry": "B (⊥ b)", "relative_intensity": 4, "raman_active": true, "kinetic_energy": "H 56%, C 32%", "motion": "bends C₃H₆PO₆N groups"}, {"frequency_cm-1": 993, "symmetry": "A (∥ b)", "relative_intensity": 6, "raman_active": true, "kinetic_energy": "H 40%, O 32%, C 22%"}, {"frequency_cm-1": 1009, "symmetry": "B (⊥ b)", "relative_intensity": 12, "raman_active": true, "kinetic_energy": "O 73%", "motion": "stretches P–O symmetrically"}, {"frequency_cm-1": 1051, "symmetry": "A (∥ b)", "relative_intensity": 0, "raman_active": true, "kinetic_energy": "O 59%, C 35%", "motion": "stretches C–O"}, {"frequency_cm-1": 1052, "symmetry": "B (⊥ b)", "relative_intensity": 12, "raman_active": true, "kinetic_energy": "O 57%, C 36%", "motion": "stretches C–O"}, {"frequency_cm-1": 1083, "symmetry": "B (⊥ b)", "relative_intensity": 40, "raman_active": true, "kinetic_energy": "O 54%, P 39%", "motion": "stretches P–O antisymmetrically"}, {"frequency_cm-1": 1087, "symmetry": "A (∥ b)", "relative_intensity": 0, "raman_active": true, "kinetic_energy": "O 55%, P 40%", "motion": "stretches P–O antisymmetrically"}, {"frequency_cm-1": 1108, "symmetry": "B (⊥ b)", "relative_intensity": 0, "raman_active": true, "kinetic_energy": "C 55%, H 18%"}, {"frequency_cm-1": 1109, "symmetry": "A (∥ b)", "relative_intensity": 0, "raman_active": true, "kinetic_energy": "C 58%, H 19%"}, {"frequency_cm-1": 1123, "symmetry": "A (∥ b)", "relative_intensity": 3, "raman_active": true, "kinetic_energy": "O 52%, P 40%", "motion": "stretches P–O antisymmetrically"}, {"frequency_cm-1": 1129, "symmetry": "B (⊥ b)", "relative_intensity": 35, "raman_active": true, "kinetic_energy": "O 49%, P 38%", "motion": "stretches P–O antisymmetrically"}, {"frequency_cm-1": 1169, "symmetry": "A (∥ b)", "relative_intensity": 0, "raman_active": true, "kinetic_energy": "H 80%", "motion": "bends C₃H₆PO₆N groups"}, {"frequency_cm-1": 1177, "symmetry": "B (⊥ b)", "relative_intensity": 4, "raman_active": true, "kinetic_energy": "H 76%", "motion": "bends C₃H₆PO₆N groups"}, {"frequency_cm-1": 1200, "symmetry": "B (⊥ b)", "relative_intensity": 0, "raman_active": true, "kinetic_energy": "H 61%, C 28%", "motion": "bends C₃H₆PO₆N groups"}, {"frequency_cm-1": 1201, "symmetry": "A (∥ b)", "relative_intensity": 0, "raman_active": true, "kinetic_energy": "H 61%, C 27%", "motion": "bends C₃H₆PO₆N groups"}, {"frequency_cm-1": 1275, "symmetry": "A (∥ b)", "relative_intensity": 1, "raman_active": true, "kinetic_energy": "H 62%, C 30%", "motion": "bends C₃H₆PO₆N groups"}, {"frequency_cm-1": 1276, "symmetry": "B (⊥ b)", "relative_intensity": 0, "raman_active": true, "kinetic_energy": "H 62%, C 30%", "motion": "bends C₃H₆PO₆N groups"}, {"frequency_cm-1": 1337, "symmetry": "A (∥ b)", "relative_intensity": 0, "raman_active": true, "kinetic_energy": "H 88%", "motion": "bends C₃H₆PO₆N groups"}, {"frequency_cm-1": 1337, "symmetry": "B (⊥ b)", "relative_intensity": 0, "raman_active": true, "kinetic_energy": "H 88%", "motion": "bends C₃H₆PO₆N groups"}, {"frequency_cm-1": 1396, "symmetry": "B (⊥ b)", "relative_intensity": 16, "raman_active": true, "kinetic_energy": "H 58%, C 24%, O 15%", "motion": "bends C₃H₆PO₆N groups"}, {"frequency_cm-1": 1397, "symmetry": "A (∥ b)", "relative_intensity": 0, "raman_active": true, "kinetic_energy": "H 59%, C 23%", "motion": "bends C₃H₆PO₆N groups"}, {"frequency_cm-1": 1412, "symmetry": "B (⊥ b)", "relative_intensity": 0, "raman_active": true, "kinetic_energy": "H 79%, C 18%", "motion": "bends C₃H₆PO₆N groups"}, {"frequency_cm-1": 1412, "symmetry": "A (∥ b)", "relative_intensity": 0, "raman_active": true, "kinetic_energy": "H 79%, C 18%", "motion": "bends C₃H₆PO₆N groups"}, {"frequency_cm-1": 1465, "symmetry": "A (∥ b)", "relative_intensity": 0, "raman_active": true, "kinetic_energy": "C 49%, O 25%, H 25%", "motion": "stretches C–O symmetrically"}, {"frequency_cm-1": 1465, "symmetry": "B (⊥ b)", "relative_intensity": 11, "raman_active": true, "kinetic_energy": "C 49%, H 25%, O 24%", "motion": "stretches C–O symmetrically"}, {"frequency_cm-1": 1489, "symmetry": "A (∥ b)", "relative_intensity": 0, "raman_active": true, "kinetic_energy": "H 92%", "motion": "bends C₃H₆PO₆N groups"}, {"frequency_cm-1": 1490, "symmetry": "B (⊥ b)", "relative_intensity": 0, "raman_active": true, "kinetic_energy": "H 92%", "motion": "bends C₃H₆PO₆N groups"}, {"frequency_cm-1": 1553, "symmetry": "A (∥ b)", "relative_intensity": 1, "raman_active": true, "kinetic_energy": "H 85%", "motion": "bends C₃H₆PO₆N groups"}, {"frequency_cm-1": 1553, "symmetry": "B (⊥ b)", "relative_intensity": 3, "raman_active": true, "kinetic_energy": "H 84%", "motion": "bends C₃H₆PO₆N groups"}, {"frequency_cm-1": 1622, "symmetry": "A (∥ b)", "relative_intensity": 18, "raman_active": true, "kinetic_energy": "H 63%, C 26%", "motion": "bends C₃H₆PO₆N groups"}, {"frequency_cm-1": 1629, "symmetry": "B (⊥ b)", "relative_intensity": 4, "raman_active": true, "kinetic_energy": "H 87%", "motion": "bends C₃H₆PO₆N groups"}, {"frequency_cm-1": 1648, "symmetry": "A (∥ b)", "relative_intensity": 8, "raman_active": true, "kinetic_energy": "H 62%, C 25%", "motion": "bends C₃H₆PO₆N groups"}, {"frequency_cm-1": 1652, "symmetry": "B (⊥ b)", "relative_intensity": 9, "raman_active": true, "kinetic_energy": "H 77%", "motion": "bends C₃H₆PO₆N groups"}, {"frequency_cm-1": 1667, "symmetry": "A (∥ b)", "relative_intensity": 14, "raman_active": true, "kinetic_energy": "H 85%", "motion": "bends H₂O groups"}, {"frequency_cm-1": 1673, "symmetry": "B (⊥ b)", "relative_intensity": 3, "raman_active": true, "kinetic_energy": "H 90%", "motion": "bends H₂O groups"}, {"frequency_cm-1": 1680, "symmetry": "A (∥ b)", "relative_intensity": 15, "raman_active": true, "kinetic_energy": "H 80%", "motion": "bends C₃H₆PO₆N groups"}, {"frequency_cm-1": 1704, "symmetry": "B (⊥ b)", "relative_intensity": 3, "raman_active": true, "kinetic_energy": "C 43%, H 37%, O 19%", "motion": "stretches C–O antisymmetrically"}, {"frequency_cm-1": 2865, "symmetry": "A (∥ b)", "relative_intensity": 8, "raman_active": true, "kinetic_energy": "H 92%", "motion": "stretches N–H"}, {"frequency_cm-1": 2867, "symmetry": "B (⊥ b)", "relative_intensity": 100, "raman_active": true, "kinetic_energy": "H 92%", "motion": "stretches N–H"}, {"frequency_cm-1": 3020, "symmetry": "A (∥ b)", "relative_intensity": 0, "raman_active": true, "kinetic_energy": "H 95%", "motion": "stretches C–H symmetrically"}, {"frequency_cm-1": 3020, "symmetry": "B (⊥ b)", "relative_intensity": 0, "raman_active": true, "kinetic_energy": "H 95%", "motion": "stretches C–H symmetrically"}, {"frequency_cm-1": 3080, "symmetry": "B (⊥ b)", "relative_intensity": 0, "raman_active": true, "kinetic_energy": "H 91%", "motion": "stretches C–H antisymmetrically"}, {"frequency_cm-1": 3080, "symmetry": "A (∥ b)", "relative_intensity": 0, "raman_active": true, "kinetic_energy": "H 91%", "motion": "stretches C–H antisymmetrically"}, {"frequency_cm-1": 3101, "symmetry": "B (⊥ b)", "relative_intensity": 0, "raman_active": true, "kinetic_energy": "H 92%", "motion": "stretches C–H"}, {"frequency_cm-1": 3102, "symmetry": "A (∥ b)", "relative_intensity": 0, "raman_active": true, "kinetic_energy": "H 92%", "motion": "stretches C–H"}, {"frequency_cm-1": 3141, "symmetry": "A (∥ b)", "relative_intensity": 52, "raman_active": true, "kinetic_energy": "H 93%", "motion": "stretches N–H"}, {"frequency_cm-1": 3158, "symmetry": "B (⊥ b)", "relative_intensity": 2, "raman_active": true, "kinetic_energy": "H 93%", "motion": "stretches N–H"}, {"frequency_cm-1": 3357, "symmetry": "A (∥ b)", "relative_intensity": 5, "raman_active": true, "kinetic_energy": "H 94%", "motion": "stretches O–H"}, {"frequency_cm-1": 3358, "symmetry": "B (⊥ b)", "relative_intensity": 58, "raman_active": true, "kinetic_energy": "H 94%", "motion": "stretches O–H"}, {"frequency_cm-1": 3366, "symmetry": "A (∥ b)", "relative_intensity": 3, "raman_active": true, "kinetic_energy": "H 93%", "motion": "stretches N–H"}, {"frequency_cm-1": 3368, "symmetry": "B (⊥ b)", "relative_intensity": 16, "raman_active": true, "kinetic_energy": "H 93%", "motion": "stretches N–H"}, {"frequency_cm-1": 3507, "symmetry": "A (∥ b)", "relative_intensity": 6, "raman_active": true, "kinetic_energy": "H 94%", "motion": "stretches O–H"}, {"frequency_cm-1": 3509, "symmetry": "B (⊥ b)", "relative_intensity": 37, "raman_active": true, "kinetic_energy": "H 94%", "motion": "stretches O–H"}]}, "ground_state": {"method": "r²SCAN+rVV10", "program": "dft", "energy_above_hull_meV_per_atom": 98, "magnetic_order": "none"}, "notes_on_the_results": {"notes": ["The Born charges, as means over directions and each element's atoms, are 2.58 for Ca, 0.82 for C, 3.30 for P, −1.51 for O, −0.73 for N and 0.37 for H. A line's dipole needn't follow from the mean Born charges, since their principal values run from −0.53 to 2.88 for C, from −2.63 to −0.62 for O, from −1.05 to −0.44 for N and from −0.05 to 1.52 for H."]}, "run_times": {"this_property": ["r²SCAN+rVV10 finite-difference Γ-point phonons with their ground state (42 atoms, 24 k-points): 5.4 min on 16 vCPUs (AMD EPYC).", "r²SCAN DFPT permittivity and Born charges with their ground state (42 atoms, 24 k-points, further k-points of its own for the field's response): 12 s on 16 vCPUs (AMD EPYC).", "Together these used 89 vCPU-minutes."]}}